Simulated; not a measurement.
{"formula": "BaGeO3", "space_group": "P2_12_12_1", "property": "Seebeck coefficient against doping and temperature", "of": {"carriers": "holes"}, "method": {"name": "Boltzmann equation at a constant relaxation time, on r²SCAN's bands with spin–orbit coupling", "program": "The DFT code and BoltzTraP2 26.3.1", "known_error": "In our only tests with gaps over 1 eV in r²SCAN, on three oxides and TiCoSb, whose gaps reach 2.2 eV, it fell short of all 14 measured coefficients, typically by a third. Our checks add no k-points between the lines that a note describes, so a value can occasionally be off by several times what they show, above all where many bands cross near an edge, as in a supercell."}, "notes": ["Each mass is that of one parabolic band with as many holes and the same conductivity or Seebeck coefficient.", "The values without an axis are for grains of all orientations side by side.", "While one sign of carrier conducts, the coefficient depends on how the relaxation time changes with energy, and not on its length. The second set of values has scattering in proportion to the density of states, which in doped crystals missed measurements by more, nearly always falling short, and sometimes had the wrong sign.", "Doping only moves the Fermi level in the static crystal's bands, which is crude at 10²¹ per cm³. Phonon drag and polarons are left out, and whether the crystal can be so doped or so heated isn't calculated.", "The remaining notes are on the crystal's structure and ground state.", "A real form can lie above another if it is made at high pressure or temperature. DFT can also misrank two forms, as r²SCAN puts rutile above anatase, and hcp Co above bcc.", "The gap in r²SCAN is typically 20 to 30% too narrow, by our tests."], "caution": "Some of these results are doubtful; see the notes after them.", "values": {"net_doping_per_cm3": [1e+18, 1e+19, 1e+20, 1e+21], "seebeck_coefficient_microvolt_per_K": {"300 K": [788, 590, 392, 200], "600 K": [852, 654, 455, 258], "900 K": [884, 686, 487, 289]}, "seebeck_coefficient_with_scattering_by_density_of_states_microvolt_per_K": {"300 K": [732, 533, 336, 147], "600 K": [813, 615, 417, 221], "900 K": [860, 662, 464, 267]}, "seebeck_coefficient_by_axis_microvolt_per_K": {"a": {"300 K": [795, 596, 399, 206], "600 K": [858, 660, 461, 264], "900 K": [888, 690, 491, 292]}, "b": {"300 K": [786, 588, 390, 195], "600 K": [842, 643, 445, 246], "900 K": [870, 671, 473, 274]}, "c": {"300 K": [778, 580, 383, 197], "600 K": [860, 662, 463, 267], "900 K": [901, 703, 504, 307]}}, "conductivity_over_relaxation_time_1e18_per_ohm_m_s": {"300 K": [0.004, 0.04, 0.4, 3.8], "600 K": [0.0027, 0.027, 0.27, 2.6], "900 K": [0.002, 0.02, 0.2, 1.9]}, "conductivity_over_relaxation_time_by_axis_1e18_per_ohm_m_s": {"a": {"300 K": [0.0049, 0.049, 0.49, 4.7], "600 K": [0.0035, 0.035, 0.35, 3.3], "900 K": [0.0026, 0.026, 0.26, 2.5]}, "b": {"300 K": [0.005, 0.05, 0.49, 4.7], "600 K": [0.0032, 0.032, 0.32, 3.0], "900 K": [0.0022, 0.022, 0.22, 2.1]}, "c": {"300 K": [0.0023, 0.023, 0.23, 2.1], "600 K": [0.0015, 0.015, 0.15, 1.5], "900 K": [0.0012, 0.012, 0.12, 1.1]}}, "fermi_level_below_the_valence_band_top_eV": {"300 K": [-0.17, -0.11, -0.05, 0.01], "600 K": [-0.41, -0.29, -0.17, -0.05], "900 K": [-0.67, -0.49, -0.31, -0.13]}, "conductivity_mass_in_electron_masses": {"300 K": [7.0, 7.0, 7.0, 7.3], "600 K": [10, 10, 10, 11], "900 K": [14, 14, 14, 15]}, "seebeck_mass_in_electron_masses": {"300 K": [9.8, 9.8, 9.8, 9.6], "600 K": [8.0, 8.0, 8.0, 7.8], "900 K": [6.9, 6.8, 6.8, 6.7]}, "highest_power_factor_over_relaxation_time_1e10_W_per_m_K2_s": {"300 K": 15, "600 K": 17, "900 K": 16}, "doping_at_that_power_factor_per_cm3": {"300 K": 1e+21, "600 K": 1e+21, "900 K": 1e+21}, "seebeck_coefficient_at_that_power_factor_microvolt_per_K": {"300 K": 200, "600 K": 258, "900 K": 289}, "gap_of_these_bands_eV": 4.38}, "structure": {"cell": {"a": 4.625, "b": 5.733, "c": 12.88}, "sites": [["Ba", "4a", 0.2239, 0.1832, 0.3606], ["Ge", "4a", 0.1745, 0.8072, 0.5761], ["O", "4a", 0.2096, 0.2864, 0.9491], ["O", "4a", 0.2371, 0.1025, 0.5884], ["O", "4a", 0.2446, 0.6154, 0.6757]], "relaxed_in": "r²SCAN", "starting_structure": "a calculated one from the Materials Project"}, "ground_state": {"method": "r²SCAN", "program": "dft", "energy_above_hull_meV_per_atom": 15, "magnetic_order": "none"}, "notes_on_the_results": {"notes": ["The holes are so heavy that they may hop rather than move in bands, which the calculation assumes.", "The bands have a gap of 4.38 eV, against a gap of 4.38 eV without spin–orbit coupling.", "The sums count the calculated bands' states within 1.2 eV of the band edges, with BoltzTraP2's limit on the Fermi function's argument (fd._FD_XMAX) set to 60. For the second set, our script finds the mean squared velocity at each energy in bins of 0.005 meV, on up to eight randomly shifted k-meshes.", "BoltzTraP2 interpolated the bands from 549 k-points that symmetry leaves distinct, and misses further points near the edges by about 1 meV. The crystal's lattice planes lie up to 12.9 Å apart, so each k-point near a band edge was put on a line of 16 across the zone, at right angles to those planes. As a check, the sums were repeated with lines of half as many, and with a Fourier series that is smoother from one line to the next, each time with other random shifts. That changes the given tables of Seebeck coefficients and conductivities by 5% or less, with a coefficient's size taken as at least 86 μV/K and at most 500.", "The highest power factor is sought among the dopings of 10¹⁷ to 10²¹ per cm³ that give the coefficient the carriers' own sign, and leave the Fermi level within 0.5 eV of the gap. At 300, 600 and 900 K it is still rising at one of those limits.", "The remaining notes are on the crystal's structure and ground state.", "The crystal lies 15 meV per atom above another structure of this formula, one from OQMD in space group C2/c."]}, "run_times": {"this_property": ["r²SCAN+SOC single point with band energies, 5 runs (20 atoms, 24 k-points): from 1.9 min (bands at 33 k-points) to 18 min (bands at 220 k-points) on 16 vCPUs, summing to 34 min.", "BoltzTraP2, band interpolation and Boltzmann transport, 3 runs (20 atoms, 40 bands): from 41 s (299 irreducible k-points) to 72 s (549 irreducible k-points) on 4 vCPUs (AMD EPYC), summing to 2.8 min.", "Together these used 9.2 vCPU-hours."]}}